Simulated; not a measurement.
{"formula": "ZnTa2O6", "space_group": "Pbcn", "property": "point defect", "of": {"defect": "W on Ta's site", "site": ["Ta", "4c", 0, 0.444, 0.25]}, "method": {"name": "HSE06 supercell at one k-point, with the atoms held where r²SCAN left them after a search in PBEsol, and corrected for its size", "program": "VASP 6.6.1, with our DFT code for the band gap and the permittivities, and pydefect 0.10.1 for the correction", "known_error": "Twenty donors' levels were 0.13 eV from measured ones on average, but the eight deeper than 0.1 eV were 0.3 off and the worst 1.2."}, "notes": ["Charges from +1 to −1 were calculated, in a supercell of 144 atoms whose images lie 10.1 Å apart. There, at one mean-value k-point, away from Γ, VASP relaxed eleven defect structures with PBEsol, and then, with r²SCAN, the best at each charge that the defect held. A relaxation stops, often at its first step in the second functional, once it is predicted to gain under 4 meV more in the first or 8 meV in the second, and that gain is counted. One that runs out of steps may have up to 50 meV left. The size correction (after Kumagai and Oba) uses a static permittivity of 27 to 52 by axis. Of two sites it is on the one that is lowest at a charge of +1, by 0.36 eV in PBEsol. Its other charges were started only there, and on another site its levels may differ.", "Where W has a partly filled d or f shell, its levels are less sure, since its structures and spins come from semilocal functionals, and a hybrid too can misplace such a shell.", "Only the nearest neighbours are listed, so longer bonds may be left out.", "In such a compound of Ta, HSE06's gap may be too wide as well as too narrow, and the levels' depths err with it.", "The remaining notes are on the crystal's structure and ground state.", "In a wide-gap oxide of Ti, V, Nb, Ta, Mo or W, the gap in r²SCAN is typically 0 to 15% below the measured edge of absorption, by our tests."], "caution": "Some of these results are doubtful; see the notes after them.", "values": {"host_band_gap_eV": 4.65, "stable_charges": [1, 0], "further_charges_may_be_stable": true, "transition_levels": [{"charges": "+1/0", "above_valence_band_eV": 3.7, "below_conduction_band_eV": 0.95}]}, "structure": {"cell": {"a": 4.707, "b": 17.119, "c": 5.059}, "sites": [["Zn", "4c", 0, 0.1022, 0.25], ["Ta", "4c", 0, 0.444, 0.25], ["Ta", "4c", 0, 0.7802, 0.25], ["O", "8d", 0.2187, 0.4646, 0.5719], ["O", "8d", 0.2299, 0.1286, 0.5987], ["O", "8d", 0.239, 0.2106, 0.0738]], "relaxed_in": "r²SCAN", "starting_structure": "a measured one from the Crystallography Open Database"}, "ground_state": {"method": "r²SCAN", "program": "our DFT code", "energy_above_hull_meV_per_atom": 0, "magnetic_order": "none"}, "notes_on_the_results": {"notes": ["VASP then ran HSE06 on four of the defect's structures and on the perfect cell, with the atoms held. Those are the states that were stable in r²SCAN or might become so, with any other spin that lay lowest in PBEsol but that neither of the two could hold, and the hybrid hasn't tested any other charge. The valence-band top is the perfect cell's highest level, moved by r²SCAN's step from its k-point to the true top, and the gap of 4.7 eV is HSE06's by our DFT code. These values leave out spin–orbit coupling, which narrows the ground state's gap by 0.09 eV.", "As the Fermi level rises through the gap, the defect's charge goes from +1 to 0. (+1/0) lies 3.70 eV above the valence-band top and 0.95 eV below the conduction-band bottom. No negative state was found to be stable in the gap (but no starting structure put a second electron into the first one's distortion).", "Counting from the valence-band top, the study from r²SCAN's energies, in the same gap, has (+1/0) at 3.67 eV. That study's energy at a charge of 0 isn't plain r²SCAN's, whose self-interaction tends to spread a carrier. The trapped electron's energy is taken from its orbital, as calculated in the same structure without that carrier.", "At a charge of +1, it has 6 O at 1.86 to 2.03 Å, where Ta had 6 O at 1.94 to 2.08 Å. At a charge of 0, with one unpaired electron and 83% of the atoms' spin on one W, it has 6 O at 1.90 to 2.08 Å, where Ta had 6 O at 1.94 to 2.08 Å.", "At a charge of −1, HSE06 leaves a force of 0.9 eV/Å, net of any in the perfect cell, on an atom of a localised state that misses being stable by 0.18 eV, so that state might gain up to some tenths of an eV by relaxing. With self-interaction taken out, the study in r²SCAN traps an electron 0.98 eV from the conduction-band bottom, at a charge of 0. Methods can differ by half an eV or more on such a carrier, even on one structure."]}, "run_times": {"this_property": ["Our DFT code, r²SCAN single point (36 atoms, 24 k-points): 17 s on 4 vCPUs (AMD EPYC).", "Our DFT code, HSE06 single point with band energies (36 atoms, 18 k-points, bands at 5 k-points): 3.6 min on 16 vCPUs (AMD EPYC).", "Our DFT code, r²SCAN single point with band energies (36 atoms, 50 k-points, bands at 4 k-points): 11 s on 16 vCPUs (AMD EPYC).", "Our DFT code, r²SCAN DFPT Γ-point phonons, permittivity and Born charges with their ground state (36 atoms, 24 k-points, further k-points of its own for the field's response): 2.3 min on 16 vCPUs (AMD EPYC).", "pydefect, finite-size charge corrections, 21 runs: 2 to 16 s each on 4 vCPUs (AMD EPYC), summing to 87 s.", "Its runs, timed or not, include those on the perfect crystal, and the semilocal search for the defect's structures."]}}